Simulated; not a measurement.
{"formula": "Mg7Zr2", "space_group": "P-31m", "property": "relaxed structure and formation energy", "method": {"name": "r²SCAN", "program": "dft", "known_error": "On alloys and other crystals with few anions or none in our tests, it missed measured formation enthalpies by 0.05 eV per atom and volumes by 1.5% on average. Its competing phases and elements may have used any of our builds. Put on one zero, their energies agreed within 0.13 meV per atom in nine of ten, but about one magnetic run in fifty ended in another state."}, "notes": ["A learned potential took the relaxation's first steps, and DFT finished it. No distortion of lower symmetry was looked for, except any that an order of spins or orbitals brings, so the crystal may be unstable against one.", "The hull is built from a list of measured and predicted phases of these elements, in the same method. Most of those were relaxed by a learned potential and then loosely by DFT, which in a few left the potential's cell as it was.", "In our tests the cohesive energies of 22 transition metals missed by 0.4 eV per atom on average, and a compound carries its elements' errors in proportion.", "The states at the Fermi level are averaged over about 0.1 eV.", "A label such as Mg1 counts that element's sites, in the structure's order.", "The formation energy is relative to hcp Mg and ω-Zr (lower in r²SCAN than its usual form).", "Our list of phases has no other structure of this formula, so none was compared.", "r²SCAN can give a metal moments that are too large, or that the real one lacks, and can choose the wrong order."], "values": {"formation_energy_eV_per_atom": 0.063, "energy_above_hull_meV_per_atom": 73, "cohesive_energy_eV_per_atom": 2.53, "band_gap_eV": 0.0, "states_at_fermi_level_per_eV_per_atom": 0.47, "unenhanced_sommerfeld_coefficient_mJ_per_K2_per_mol_of_atoms": 1.1, "density_g_per_cm3": 2.86, "volume_Å3_per_atom": 22.76, "magnetic_order": "ferromagnetic", "kind_of_order_is_decided_in_this_method": true, "net_moment_μB_per_formula_unit": 2.41, "dimensions_of_bonding": 3, "is_polar": false, "nearest_neighbours_Å": {"Mg–Mg": 3.17, "Mg–Zr": 3.17}, "neighbours": {"Mg1": "6 Zr at 3.17 Å and 6 Mg at 3.17 Å [cuboctahedron]", "Mg2": "10 Mg at 3.17 to 3.23 Å and 2 Zr at 3.17 Å [cuboctahedron]", "Zr": "9 Mg at 3.17 Å and 3 Zr at 3.17 Å [cuboctahedron]"}, "lowest_mixture_of_other_formulas": [{"formula": "Mg", "share_of_atoms": 0.556}, {"formula": "MgZr", "space_group": "P4/nmm", "share_of_atoms": 0.444, "formation_energy_eV_per_atom": -0.023, "structure_is_from": "OQMD"}], "energy_above_that_mixture_meV_per_atom": 73}, "structure": {"cell": {"a": 5.492, "c": 7.841}, "sites": [["Mg", "1a", 0, 0, 0], ["Mg", "6k", 0.3339, 0, 0.3305], ["Zr", "2c", "1/3", "2/3", 0]], "relaxed_in": "r²SCAN", "before_relaxation": {"source": "a calculated one from the Alexandria database", "space_group": "P-31m", "cell": {"a": 5.494, "c": 7.809}, "sites": [["Mg", "1a", 0, 0, 0], ["Mg", "6k", 0.3328, 0, 0.3306], ["Zr", "2c", "1/3", "2/3", 0]]}}, "run_times": {"relaxation_and_ground_state": ["The learned potential PET-MAD, first guess at the structure, which DFT may not use (9 atoms): 10 s on 4 vCPUs (AMD EPYC).", "r²SCAN single point, 5 runs (9 atoms): from 8 s (245 k-points, light settings) to 27 s (245 k-points, spin-polarised, light settings) on 4 vCPUs, summing to 83 s.", "r²SCAN single point, 11 runs (spin-polarised): from 5 s (18 atoms, 96 k-points, light settings) to 40 s (36 atoms, 162 k-points) on 16 vCPUs, summing to 2.9 min.", "r²SCAN relaxation, 3 runs (spin-polarised): from 10 s (9 atoms, 245 k-points, 5 steps) to 47 s (18 atoms, 324 k-points, 4 steps) on 16 vCPUs (AMD EPYC), summing to 89 s.", "r²SCAN single point (9 atoms, 245 k-points, spin-polarised, light settings): 67 s on 4 vCPUs (AMD EPYC).", "r²SCAN single point with band energies (9 atoms, 648 k-points, bands at 144 k-points, spin-polarised): 18 s on 16 vCPUs (AMD EPYC).", "Together these used 85 vCPU-minutes."]}}